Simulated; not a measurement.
{"formula": "KNb4O6", "space_group": "P4/mmm", "property": "electric field gradients and quadrupole couplings", "method": {"name": "r²SCAN", "program": "dft", "known_error": "In our tests on 74 crystals, 83 quadrupole couplings of various elements lay typically 10% from the measured ones, and within 25% four times in five, though small ones can be far off."}, "notes": ["The gradients are for atoms at rest. Vzz is the tensor's principal value of largest size. A coupling is the size of eQVzz/h, for the isotope's tabulated quadrupole moment Q (Stone, IAEA, INDC(NDS)-0833, 2021). A site's number counts its element's sites in the structure's order."], "caution": "Some of these results are doubtful; see the notes after them.", "values": {"sites": {"K": {"Vzz_1e21_V_per_m2": 0.09, "asymmetry": 0.0, "isotope": "39K", "quadrupole_coupling_size_MHz": 0.126, "highest_NQR_line_MHz": 0.063}, "Nb1": {"Vzz_1e21_V_per_m2": -9.11, "asymmetry": 0.56, "Vzz_axis": "at right angles to c", "isotope": "93Nb", "quadrupole_coupling_size_MHz": 70.5, "highest_NQR_line_MHz": 11.4}, "Nb2": {"Vzz_1e21_V_per_m2": -10.2, "asymmetry": 0.0, "Vzz_axis": "along c (towards a neighbouring O)", "isotope": "93Nb", "quadrupole_coupling_size_MHz": 78.6, "highest_NQR_line_MHz": 13.1}, "O1": {"Vzz_1e21_V_per_m2": -1.79, "asymmetry": 0.0, "isotope": "17O", "quadrupole_coupling_size_MHz": 1.11, "highest_NQR_line_MHz": 0.332}, "O2": {"Vzz_1e21_V_per_m2": 2.94, "asymmetry": 0.0, "isotope": "17O", "quadrupole_coupling_size_MHz": 1.82, "highest_NQR_line_MHz": 0.546}, "O3": {"Vzz_1e21_V_per_m2": 1.18, "asymmetry": 0.75, "isotope": "17O", "quadrupole_coupling_size_MHz": 0.731, "highest_NQR_line_MHz": 0.202}}}, "structure": {"cell": {"a": 4.148, "c": 8.25}, "sites": [["K", "1a", 0, 0, 0], ["Nb", "2e", 0, 0.5, 0.5], ["Nb", "2h", 0.5, 0.5, 0.2415], ["O", "1b", 0, 0, 0.5], ["O", "1c", 0.5, 0.5, 0], ["O", "4i", 0, 0.5, 0.2449]], "relaxed_in": "r²SCAN", "starting_structure": "a measured one from the Crystallography Open Database"}, "ground_state": {"method": "r²SCAN", "program": "dft", "energy_above_hull_meV_per_atom": 0, "magnetic_order": "none"}, "notes_on_the_results": {"notes": ["By Löwdin's projections, Nb1's d orbitals hold 3.90 electrons, and dxy + dx²−y² − (dxz + dyz)/2 − dz² is −0.92, with z along the axis of Vzz; Nb2's d orbitals hold 3.44 electrons, and dxy + dx²−y² − (dxz + dyz)/2 − dz² is −0.49, with z along the axis of Vzz. These counts move charge from anions to cations, so they compare only between sites with like neighbours, and to about 0.03 electron. A positive imbalance makes Vzz more positive, but uneven p orbitals, which aren't counted, often outweigh it.", "At K, O1, O2 and O3, a coarser mesh of k-points may change the gradient by up to a quarter, or by 0.04 × 10²¹ V/m² where it is small."]}, "run_times": {"this_property": ["r²SCAN single point with electric field gradients (11 atoms, 1,280 k-points): 6 s on 16 vCPUs (AMD EPYC).", "r²SCAN single point with electric field gradients (11 atoms, 576 k-points): 21 s on 4 vCPUs (AMD EPYC).", "r²SCAN single point (11 atoms, 576 k-points): 19 s on 4 vCPUs (AMD EPYC).", "Together these used 4.3 vCPU-minutes."]}}